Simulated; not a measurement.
{"formula": "Hf2NiSb", "space_group": "P2_1/m", "property": "Mössbauer parameters", "of": {"nucleus": "121Sb"}, "method": {"name": "r²SCAN", "program": "dft", "known_error": "In our tests its isomer shifts missed 16 measured ones by 0.5 mm/s on average, and its quadrupole couplings missed 83 measured ones of various elements, three of them Sb's, by 10% in the median."}, "notes": ["The parameters are for atoms at rest. Velocities are for the γ ray of 37.13 keV. The coupling is eQVzz, for the ground level's tabulated quadrupole moment Q of −543 mb (Stone, IAEA, INDC(NDS)-0833, 2021).", "The hyperfine field rests on the calculated magnetic order, leaves out its orbital and dipolar parts, and isn't given as a value. At Sb in Pd₂MnSb it was 15% too large (Phys. Rev. C 13, OSTI 7362589).", "The isomer shift is against InSb, from the density at the nucleus by a straight line that is fitted to the measured shifts of 16 sites. In our tests that line put InSb itself at +0.47 mm/s, and not at zero. How well it ranks similar crystals hasn't been tested.", "Spin–orbit coupling is left out, which can move the gradients at and beside Hf and Sb. In our tests it moved some heavy elements' by next to nothing, and Bi's in Bi₂Se₃ by over half.", "The gradients are those of the magnetic state, whose order, uneven filling of the orbitals or slight distortion can give a site a gradient or an asymmetry that the structure's symmetry forbids."], "caution": "The crystal's structure or ground state is in some doubt; see the notes after the results.", "structure": {"cell": {"a": 5.558, "b": 3.767, "c": 7.728, "beta": 108.13}, "sites": [["Hf", "2e", 0.1767, 0.25, 0.4084], ["Hf", "2e", 0.7555, 0.25, 0.9433], ["Ni", "2e", 0.1231, 0.25, 0.7955], ["Sb", "2e", 0.6184, 0.25, 0.2893]], "relaxed_in": "r²SCAN", "starting_structure": "a calculated one from the Alexandria database"}, "values": {"sites": {"Sb": {"isomer_shift_mm_per_s": 2.43, "quadrupole_coupling_mm_per_s": 0.56, "Vzz_1e21_V_per_m2": -1.27, "asymmetry": 0.11, "Vzz_axis": "at 89° to its shortest bond (to Ni)", "contact_hyperfine_field_T": null}}}, "ground_state": {"method": "r²SCAN", "program": "dft", "energy_above_hull_meV_per_atom": 32, "magnetic_order": "ferromagnetic", "kind_of_order_is_decided_in_this_method": false}, "notes_on_the_results": {"notes": ["At Sb the calculation gives a contact hyperfine field of +0.2 T, counted as positive along the crystal's net spin moment.", "By Löwdin's projections, Sb's valence shell holds 1.46 s and 3.82 p electrons, of which the p orbital along the axis of Vzz holds 1.28 electrons, and the two across it 1.27 each on average. These counts move charge from anions to cations, so they compare only between sites with like neighbours, and to about 0.03 electron. In our tests an imbalance of under 0.2 electron followed the gradient poorly. In a few test crystals an s electron was worth about −19 mm/s of shift, and a p electron +1.", "The remaining notes are on the crystal's structure and ground state.", "The magnetic order is undecided, since the lowest states are too close to rank with confidence. DFT often gives a metal weak moments that the real one lacks, so this one's may not be real."]}, "run_times": {"this_property": ["r²SCAN single point with electric field gradients, 2 runs (8 atoms, spin-polarised): 2.1 min (1,188 k-points) and 4.7 min (2,574 k-points) on 16 vCPUs (AMD EPYC).", "r²SCAN single point (8 atoms, 616 k-points, spin-polarised): 83 s on 16 vCPUs (AMD EPYC).", "Together these used 2.2 vCPU-hours."]}}